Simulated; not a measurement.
{"material": "amorphous Ga₀.₇Ti₀.₃O₁.₆₅ on InGaAs₂", "family": "amorphous insulators on silicon, germanium and other cubic channels", "design": {"channel": "InGaAs2", "host": "Ga", "guest": "Ti", "share": 0.3, "nitrogen": 0}, "what": "one periodic stack of amorphous Ga₀.₇Ti₀.₃O₁.₆₅ and InGaAs₂(001), with two interfaces", "formula": "Ga66In24Ti18As40O111", "method": "A stack is periodic, with two abrupt interfaces on InGaAs₂(001), and has no native oxide, interlayer, hydrogen or fixed charge. Both of the channel's faces end in Ga and In. The insulator has just enough extra anions to take the electrons of the faces' cut bonds. The channel is an unstrained, ordered cell of eight atoms, and not a random alloy. The insulator was melted and quenched between the faces by the learned potential PET-MAD, with every mass set to 25 u, under restraints that keep the channel whole, its back bonds free of anions, the anions apart and the film unpolarised. Then r²SCAN relaxed it for up to about eight steps at one k-point, with the channel's inner planes held, and lined up the two sides by the potentials at their atoms. The insulator's edges are medians over 6 cells of the glass alone, which PET-MAD quenched and r²SCAN relaxed. They are from PBE0 with 1/ε∞ of exact exchange, in one snapshot of PET-MAD's zero-point and 300 K vibrations. The channel's edges are HSE06's at r²SCAN's lattice, with the valence edge raised as spin–orbit coupling raises r²SCAN's. The code is our DFT code, but for the channel's lattice and spin–orbit shift and the glass's ε∞, which are VASP's.", "check_against_measurements": {"summary": "This method failed its check, against internal photoemission from one group on 12 channels and photoemission from seven groups on silicon. Between channels, a change in the insulator's conduction edge over the channel's valence edge was 0.68 eV off (root mean square), where 0.5 was allowed and predicting no change gives 0.70. A change of insulator was 0.69 eV off for electrons, against 0.64, and 0.87 for holes, against 0.92. Without silica, both were about twice as far off as predicting no change. Against internal photoemission, the conduction edges of insulators other than silica lay 0.5 eV too low on silicon, on average, and 0.5 eV too high on germanium. Barriers for holes were 0.7 eV too high on average, and Al₂O₃'s and HfO₂'s on silicon 0.9 to 2.3 eV too high. Nine of the alloy channels weren't compared, SiGe among them. The channel's gap, which the barrier for electrons subtracts, is unchecked, as are the density, the permittivity and the bonds.", "properties": {}}, "caveats": ["The potential feels no long-range field, and it sets where the ions near the interface end up, and so the interface's dipole. Melting eight pairs again in r²SCAN moved their mean barriers by up to 0.7 eV, and the standard errors leave that out.", "A stack has a gap if r²SCAN gives it over 0.3 eV at its one k-point. The others are averaged in, and the mean is unsound if they are the majority.", "By our own rule, a cell is partly crystallised if its cations' strongest Bragg peak is over half a perfect crystal's. Glassy ones have 0.15 to 0.4 of it, and some lie between.", "The hybrid's gaps of these glasses can miss those of real films by about 2 eV either way. Silica's is 9.9 eV against a measured 8.9 (Afanas'ev and Stesmans, 2000)."], "this_stack": {"electron_barrier_ev": 1.885, "hole_barrier_ev": 2.817, "r2scan_gap_at_one_k_point_ev": 1.477}, "mean_of_all_stacks": {"electron_barrier_ev": 1.625, "hole_barrier_ev": 3.078, "percent_with_a_gap": 100.0}, "partly_crystallised": false, "strongest_bragg_peak_of_the_cations": 0.218, "mean_atom_of_the_channel_faces": {"bonds_to_insulator_anions": 2.125, "bonds_to_insulator_cations": 0.188, "bonds_along_the_face": 0.0, "share_with_under_four_bonds": 0.0}, "largest_force_left_ev_angstrom": 0.018, "quench_ps": 14.4, "structure_from_learned_potential": {"lattice_angstrom": [[11.782, 0.0, 0.0], [0.0, 11.782, 0.0], [0.0, 0.0, 33.153]], "sites_fractional": [["Ga", 0.9651, 0.9637, 0.4402], ["In", 0.2944, 0.3015, 0.4502], ["Ga", 0.0112, 0.5138, 0.4429], ["In", 0.224, 0.7272, 0.4484], ["Ga", 0.5228, 0.0176, 0.4421], ["In", 0.7525, 0.2283, 0.4455], ["Ga", 0.517, 0.5234, 0.4314], ["In", 0.7349, 0.7578, 0.4504], ["As", 0.1208, 0.3728, 0.4033], ["As", 0.3915, 0.143, 0.4037], ["As", 0.1131, 0.8686, 0.4008], ["As", 0.3795, 0.6423, 0.397], ["As", 0.6311, 0.3728, 0.3998], ["As", 0.8913, 0.122, 0.3975], ["As", 0.6162, 0.8763, 0.397], ["As", 0.8845, 0.6379, 0.4033], ["Ga", 0.0066, 0.2519, 0.3558], ["In", 0.2543, 0.0071, 0.3589], ["Ga", 0.9988, 0.7484, 0.355], ["In", 0.2496, 0.5011, 0.3562], ["Ga", 0.5045, 0.254, 0.3555], ["In", 0.7503, 0.0001, 0.3545], ["Ga", 0.5018, 0.7583, 0.3538], ["In", 0.7607, 0.5073, 0.3565], ["As", 0.1151, 0.125, 0.3109], ["As", 0.385, 0.375, 0.3109], ["As", 0.1151, 0.625, 0.3109], ["As", 0.385, 0.875, 0.3109], ["As", 0.6151, 0.125, 0.3109], ["As", 0.885, 0.375, 0.3109], ["As", 0.6151, 0.625, 0.3109], ["As", 0.885, 0.875, 0.3109], ["Ga", 0.0, 0.0, 0.2665], ["In", 0.25, 0.25, 0.2665], ["Ga", 0.0, 0.5, 0.2665], ["In", 0.25, 0.75, 0.2665], ["Ga", 0.5, 0.0, 0.2665], ["In", 0.75, 0.25, 0.2665], ["Ga", 0.5, 0.5, 0.2665], ["In", 0.75, 0.75, 0.2665], ["As", 0.1151, 0.375, 0.2221], ["As", 0.385, 0.125, 0.2221], ["As", 0.1151, 0.875, 0.2221], ["As", 0.385, 0.625, 0.2221], ["As", 0.6151, 0.375, 0.2221], ["As", 0.885, 0.125, 0.2221], ["As", 0.6151, 0.875, 0.2221], ["As", 0.885, 0.625, 0.2221], ["Ga", 0.0, 0.25, 0.1777], ["In", 0.25, 0.0, 0.1777], ["Ga", 0.0, 0.75, 0.1777], ["In", 0.25, 0.5, 0.1777], ["Ga", 0.5, 0.25, 0.1777], ["In", 0.75, 0.0, 0.1777], ["Ga", 0.5, 0.75, 0.1777], ["In", 0.75, 0.5, 0.1777], ["As", 0.1151, 0.125, 0.1333], ["As", 0.385, 0.375, 0.1333], ["As", 0.1151, 0.625, 0.1333], ["As", 0.385, 0.875, 0.1333], ["As", 0.6151, 0.125, 0.1333], ["As", 0.885, 0.375, 0.1333], ["As", 0.6151, 0.625, 0.1333], ["As", 0.885, 0.875, 0.1333], ["Ga", 0.9969, 0.9982, 0.0903], ["In", 0.2498, 0.2512, 0.0903], ["Ga", 0.9976, 0.4995, 0.0907], ["In", 0.2492, 0.7571, 0.0879], ["Ga", 0.4985, 0.9987, 0.0875], ["In", 0.7468, 0.2542, 0.0884], ["Ga", 0.5089, 0.4971, 0.089], ["In", 0.7456, 0.7537, 0.085], ["As", 0.106, 0.3662, 0.0471], ["As", 0.3769, 0.1256, 0.0442], ["As", 0.1069, 0.8791, 0.0432], ["As", 0.4048, 0.6355, 0.0481], ["As", 0.6265, 0.3852, 0.0399], ["As", 0.8751, 0.1143, 0.0481], ["As", 0.61, 0.8834, 0.0375], ["As", 0.8839, 0.6134, 0.0441], ["Ga", 0.9873, 0.2287, 0.0029], ["In", 0.2132, 0.0301, 0.0001], ["Ga", 0.013, 0.727, 0.0026], ["In", 0.24, 0.5194, 0.0219], ["Ga", 0.5122, 0.2412, 0.0056], ["In", 0.7294, 0.0324, 0.9944], ["Ga", 0.5126, 0.7391, 0.9932], ["In", 0.8077, 0.4594, 0.992], ["Ga", 0.4189, 0.7567, 0.6518], ["O", 0.1475, 0.2746, 0.8398], ["O", 0.4268, 0.2058, 0.67], ["O", 0.4621, 0.3805, 0.7388], ["O", 0.6069, 0.1522, 0.9736], ["O", 0.7604, 0.5994, 0.8054], ["Ga", 0.5518, 0.8942, 0.835], ["O", 0.403, 0.7589, 0.9519], ["Ga", 0.344, 0.151, 0.6293], ["O", 0.1658, 0.9816, 0.5629], ["Ti", 0.9358, 0.8075, 0.6963], ["O", 0.7702, 0.9155, 0.61], ["O", 0.3355, 0.4191, 0.8842], ["O", 0.828, 0.5363, 0.9375], ["O", 0.3832, 0.4267, 0.5728], ["O", 0.4583, 0.1172, 0.8936], ["Ti", 0.9702, 0.3633, 0.527], ["O", 0.651, 0.2144, 0.7202], ["O", 0.2133, 0.447, 0.6196], ["O", 0.5473, 0.3246, 0.8756], ["O", 0.2558, 0.8558, 0.752], ["O", 0.0308, 0.9425, 0.7732], ["O", 0.4018, 0.7506, 0.7064], ["Ga", 0.9235, 0.3445, 0.7289], ["Ga", 0.7954, 0.7298, 0.8316], ["Ti", 0.9024, 0.0066, 0.8048], ["O", 0.6511, 0.4855, 0.7145], ["Ga", 0.1239, 0.5019, 0.7735], ["O", 0.8353, 0.6743, 0.6838], ["Ti", 0.6495, 0.2003, 0.6653], ["Ga", 0.2869, 0.8432, 0.8136], ["Ga", 0.1723, 0.9883, 0.7619], ["O", 0.9227, 0.9616, 0.6733], ["O", 0.6251, 0.7471, 0.7363], ["Ti", 0.6124, 0.9599, 0.6074], ["O", 0.8286, 0.0232, 0.9447], ["O", 0.5504, 0.0494, 0.8219], ["Ga", 0.0859, 0.892, 0.5276], ["O", 0.1336, 0.5823, 0.4697], ["O", 0.8108, 0.2087, 0.6511], ["Ti", 0.834, 0.1028, 0.8995], ["Ti", 0.9213, 0.9188, 0.6135], ["O", 0.5752, 0.9598, 0.7446], ["O", 0.2941, 0.5016, 0.9605], ["O", 0.1155, 0.4378, 0.5408], ["Ga", 0.106, 0.1773, 0.9186], ["O", 0.4256, 0.9673, 0.4802], ["Ti", 0.9107, 0.6418, 0.9147], ["Ti", 0.9471, 0.1186, 0.5173], ["Ga", 0.2313, 0.7228, 0.7187], ["Ga", 0.6318, 0.6117, 0.5147], ["O", 0.6128, 0.3203, 0.6366], ["Ga", 0.6261, 0.0987, 0.7712], ["O", 0.9823, 0.0705, 0.6129], ["O", 0.2056, 0.0965, 0.8843], ["O", 0.9345, 0.4529, 0.4859], ["Ga", 0.1416, 0.2638, 0.7358], ["O", 0.9909, 0.4487, 0.6955], ["Ga", 0.3787, 0.3366, 0.6931], ["O", 0.1528, 0.6559, 0.9913], ["O", 0.3078, 0.9952, 0.9496], ["O", 0.2177, 0.0545, 0.633], ["O", 0.0427, 0.2059, 0.5479], ["O", 0.0695, 0.5718, 0.9119], ["O", 0.9199, 0.4063, 0.8399], ["O", 0.5618, 0.6914, 0.5558], ["O", 0.7763, 0.6741, 0.5085], ["O", 0.7913, 0.6749, 0.596], ["O", 0.2519, 0.3821, 0.7752], ["O", 0.0135, 0.3076, 0.63], ["Ti", 0.089, 0.4194, 0.6544], ["O", 0.4257, 0.0327, 0.6036], ["Ti", 0.2706, 0.3766, 0.8312], ["Ga", 0.5673, 0.2089, 0.9209], ["Ti", 0.4011, 0.7431, 0.8996], ["O", 0.7014, 0.1733, 0.8954], ["O", 0.9529, 0.8542, 0.5583], ["Ga", 0.6108, 0.4602, 0.6598], ["Ga", 0.7102, 0.8753, 0.7598], ["O", 0.2464, 0.224, 0.591], ["O", 0.8659, 0.369, 0.5652], ["Ga", 0.6404, 0.3528, 0.7501], ["O", 0.4563, 0.2992, 0.9554], ["Ga", 0.3621, 0.6958, 0.5626], ["O", 0.6039, 0.6264, 0.4597], ["Ga", 0.6914, 0.6388, 0.7058], ["Ga", 0.8698, 0.717, 0.5492], ["O", 0.0172, 0.557, 0.6276], ["O", 0.4405, 0.8185, 0.8004], ["O", 0.966, 0.6609, 0.8582], ["Ti", 0.4155, 0.4582, 0.5171], ["Ga", 0.3719, 0.4851, 0.7638], ["Ga", 0.9855, 0.2717, 0.8389], ["O", 0.046, 0.3607, 0.7652], ["Ti", 0.1137, 0.6306, 0.8587], ["O", 0.9986, 0.5953, 0.7798], ["O", 0.1571, 0.7515, 0.8202], ["O", 0.7853, 0.4583, 0.6414], ["O", 0.9986, 0.7887, 0.6367], ["Ga", 0.357, 0.5004, 0.6215], ["O", 0.3377, 0.5994, 0.5196], ["O", 0.5662, 0.4712, 0.5209], ["Ga", 0.12, 0.6806, 0.6272], ["Ti", 0.3349, 0.0197, 0.8994], ["O", 0.84, 0.8347, 0.7341], ["Ga", 0.4993, 0.9005, 0.5215], ["O", 0.5454, 0.821, 0.8857], ["O", 0.2982, 0.8393, 0.6334], ["Ga", 0.7244, 0.9815, 0.5014], ["O", 0.2156, 0.3364, 0.6932], ["Ti", 0.3245, 0.3671, 0.9351], ["Ga", 0.024, 0.7673, 0.7828], ["Ga", 0.5115, 0.2014, 0.8389], ["Ga", 0.1943, 0.6118, 0.9405], ["Ti", 0.1335, 0.6065, 0.5287], ["Ga", 0.2383, 0.3583, 0.5638], ["O", 0.3581, 0.2345, 0.828], ["O", 0.2141, 0.6537, 0.6694], ["O", 0.2531, 0.5894, 0.7521], ["O", 0.8236, 0.0532, 0.5358], ["O", 0.6793, 0.8317, 0.8131], ["O", 0.9713, 0.1983, 0.8922], ["O", 0.2018, 0.143, 0.762], ["Ga", 0.9387, 0.121, 0.6667], ["Ti", 0.299, 0.945, 0.5967], ["Ga", 0.2279, 0.1438, 0.824], ["O", 0.1998, 0.2906, 0.9363], ["O", 0.9528, 0.7432, 0.9526], ["Ga", 0.8672, 0.5902, 0.6376], ["O", 0.3807, 0.8485, 0.5546], ["O", 0.6199, 0.0615, 0.6469], ["O", 0.8892, 0.3146, 0.976], ["O", 0.995, 0.6297, 0.542], ["Ga", 0.4853, 0.8256, 0.7453], ["O", 0.9026, 0.8265, 0.8107], ["O", 0.3081, 0.3262, 0.5119], ["O", 0.7738, 0.7117, 0.8873], ["O", 0.6003, 0.2455, 0.7927], ["O", 0.4418, 0.4567, 0.6639], ["O", 0.7699, 0.0283, 0.7736], ["O", 0.4146, 0.4778, 0.8172], ["O", 0.6523, 0.091, 0.4676], ["O", 0.5541, 0.8228, 0.6281], ["O", 0.8938, 0.2378, 0.4893], ["O", 0.4112, 0.4385, 0.4593], ["O", 0.9938, 0.2059, 0.7097], ["Ga", 0.8713, 0.4972, 0.7999], ["O", 0.6333, 0.8556, 0.4947], ["O", 0.8521, 0.007, 0.8572], ["O", 0.0813, 0.1292, 0.9723], ["Ga", 0.8581, 0.3353, 0.6193], ["O", 0.8038, 0.3823, 0.7612], ["O", 0.6185, 0.6178, 0.653], ["Ga", 0.4855, 0.4663, 0.8667], ["O", 0.246, 0.9942, 0.813], ["O", 0.4121, 0.6436, 0.6128], ["O", 0.6311, 0.6893, 0.9638], ["Ga", 0.6348, 0.7006, 0.9096], ["O", 0.3397, 0.875, 0.8723], ["O", 0.6002, 0.986, 0.5541], ["O", 0.8375, 0.9067, 0.4652], ["O", 0.1604, 0.7727, 0.5059], ["O", 0.5085, 0.6061, 0.8902], ["Ga", 0.1225, 0.1218, 0.5912], ["O", 0.0614, 0.7593, 0.7255], ["O", 0.0361, 0.0068, 0.4904], ["O", 0.1984, 0.6738, 0.5776], ["O", 0.965, 0.1458, 0.8073], ["O", 0.2557, 0.6719, 0.8932], ["Ga", 0.6329, 0.6954, 0.6048], ["O", 0.1645, 0.5052, 0.8312]]}, "structure_after_r2scan": {"lattice_angstrom": [[11.782, 0.0, 0.0], [0.0, 11.782, 0.0], [0.0, 0.0, 33.153]], "sites_fractional": [["Ga", 0.9618, 0.9594, 0.4388], ["In", 0.2895, 0.2962, 0.4494], ["Ga", 0.0096, 0.5078, 0.4425], ["In", 0.2229, 0.7202, 0.4491], ["Ga", 0.5175, 0.0156, 0.4412], ["In", 0.7482, 0.2248, 0.4451], ["Ga", 0.5112, 0.5186, 0.4309], ["In", 0.7282, 0.7506, 0.4504], ["As", 0.1177, 0.3673, 0.4027], ["As", 0.3894, 0.1415, 0.4027], ["As", 0.1123, 0.8634, 0.401], ["As", 0.3765, 0.6407, 0.3967], ["As", 0.6289, 0.3702, 0.3999], ["As", 0.8889, 0.1201, 0.3974], ["As", 0.612, 0.8726, 0.3973], ["As", 0.8837, 0.6359, 0.404], ["Ga", 0.0034, 0.2494, 0.3553], ["In", 0.252, 0.0039, 0.3592], ["Ga", 0.997, 0.7463, 0.355], ["In", 0.2468, 0.4982, 0.3564], ["Ga", 0.5037, 0.253, 0.3551], ["In", 0.7475, 0.9969, 0.3549], ["Ga", 0.4996, 0.7556, 0.3534], ["In", 0.7595, 0.5057, 0.357], ["As", 0.1151, 0.125, 0.3109], ["As", 0.385, 0.375, 0.3109], ["As", 0.1151, 0.625, 0.3109], ["As", 0.385, 0.875, 0.3109], ["As", 0.6151, 0.125, 0.3109], ["As", 0.885, 0.375, 0.3109], ["As", 0.6151, 0.625, 0.3109], ["As", 0.885, 0.875, 0.3109], ["Ga", 0.0, 0.0, 0.2665], ["In", 0.25, 0.25, 0.2665], ["Ga", 0.0, 0.5, 0.2665], ["In", 0.25, 0.75, 0.2665], ["Ga", 0.5, 0.0, 0.2665], ["In", 0.75, 0.25, 0.2665], ["Ga", 0.5, 0.5, 0.2665], ["In", 0.75, 0.75, 0.2665], ["As", 0.1151, 0.375, 0.2221], ["As", 0.385, 0.125, 0.2221], ["As", 0.1151, 0.875, 0.2221], ["As", 0.385, 0.625, 0.2221], ["As", 0.6151, 0.375, 0.2221], ["As", 0.885, 0.125, 0.2221], ["As", 0.6151, 0.875, 0.2221], ["As", 0.885, 0.625, 0.2221], ["Ga", 0.0, 0.25, 0.1777], ["In", 0.25, 0.0, 0.1777], ["Ga", 0.0, 0.75, 0.1777], ["In", 0.25, 0.5, 0.1777], ["Ga", 0.5, 0.25, 0.1777], ["In", 0.75, 0.0, 0.1777], ["Ga", 0.5, 0.75, 0.1777], ["In", 0.75, 0.5, 0.1777], ["As", 0.1151, 0.125, 0.1333], ["As", 0.385, 0.375, 0.1333], ["As", 0.1151, 0.625, 0.1333], ["As", 0.385, 0.875, 0.1333], ["As", 0.6151, 0.125, 0.1333], ["As", 0.885, 0.375, 0.1333], ["As", 0.6151, 0.625, 0.1333], ["As", 0.885, 0.875, 0.1333], ["Ga", 0.9976, 0.9974, 0.0902], ["In", 0.2501, 0.2507, 0.0902], ["Ga", 0.9978, 0.4985, 0.0902], ["In", 0.2486, 0.7572, 0.0881], ["Ga", 0.4989, 0.9976, 0.0872], ["In", 0.7466, 0.2541, 0.0883], ["Ga", 0.5079, 0.4968, 0.0891], ["In", 0.7457, 0.7531, 0.085], ["As", 0.1042, 0.3634, 0.0464], ["As", 0.3765, 0.1235, 0.0438], ["As", 0.1051, 0.8767, 0.0427], ["As", 0.4032, 0.6346, 0.0479], ["As", 0.6242, 0.3839, 0.0395], ["As", 0.8747, 0.1129, 0.0481], ["As", 0.6088, 0.8806, 0.0369], ["As", 0.8817, 0.6116, 0.0439], ["Ga", 0.9861, 0.227, 0.0024], ["In", 0.2124, 0.0285, 0.0004], ["Ga", 0.0101, 0.7245, 0.002], ["In", 0.2379, 0.5181, 0.0221], ["Ga", 0.5108, 0.2388, 0.005], ["In", 0.7291, 0.0314, 0.9944], ["Ga", 0.5092, 0.7343, 0.9926], ["In", 0.8038, 0.4553, 0.9923], ["Ga", 0.4095, 0.7496, 0.6511], ["O", 0.1411, 0.2654, 0.8393], ["O", 0.4098, 0.1929, 0.672], ["O", 0.4557, 0.372, 0.738], ["O", 0.6067, 0.1505, 0.9733], ["O", 0.7541, 0.5887, 0.8044], ["Ga", 0.5445, 0.8844, 0.8343], ["O", 0.3987, 0.752, 0.9512], ["Ga", 0.3338, 0.1406, 0.6297], ["O", 0.1592, 0.9738, 0.5617], ["Ti", 0.9298, 0.7968, 0.695], ["O", 0.7633, 0.9035, 0.6098], ["O", 0.3319, 0.4118, 0.8838], ["O", 0.8243, 0.5307, 0.9373], ["O", 0.3767, 0.4218, 0.5718], ["O", 0.4542, 0.1087, 0.8934], ["Ti", 0.967, 0.3555, 0.5263], ["O", 0.6489, 0.2015, 0.7208], ["O", 0.2073, 0.435, 0.6191], ["O", 0.5435, 0.3154, 0.8749], ["O", 0.2477, 0.8467, 0.7515], ["O", 0.0246, 0.9324, 0.7731], ["O", 0.3942, 0.7438, 0.7057], ["Ga", 0.9171, 0.3331, 0.7285], ["Ga", 0.7875, 0.7195, 0.8309], ["Ti", 0.8966, 0.9962, 0.8045], ["O", 0.6466, 0.4726, 0.7139], ["Ga", 0.1192, 0.492, 0.7736], ["O", 0.8291, 0.6633, 0.6832], ["Ti", 0.6523, 0.1879, 0.6658], ["Ga", 0.28, 0.8339, 0.8135], ["Ga", 0.1658, 0.9793, 0.7618], ["O", 0.9204, 0.9514, 0.672], ["O", 0.6187, 0.7361, 0.7355], ["Ti", 0.6062, 0.95, 0.608], ["O", 0.8286, 0.0171, 0.9446], ["O", 0.5424, 0.0393, 0.8209], ["Ga", 0.0783, 0.884, 0.5268], ["O", 0.1317, 0.5754, 0.4694], ["O", 0.8097, 0.199, 0.6506], ["Ti", 0.8298, 0.0917, 0.8985], ["Ti", 0.9149, 0.9089, 0.6126], ["O", 0.5692, 0.9496, 0.7439], ["O", 0.2887, 0.4953, 0.9605], ["O", 0.1112, 0.4288, 0.5401], ["Ga", 0.1011, 0.169, 0.9181], ["O", 0.4213, 0.9642, 0.4795], ["Ti", 0.9058, 0.6366, 0.9146], ["Ti", 0.9415, 0.1111, 0.5168], ["Ga", 0.2248, 0.7132, 0.7184], ["Ga", 0.6261, 0.6026, 0.5144], ["O", 0.6053, 0.3055, 0.6382], ["Ga", 0.6196, 0.0889, 0.7706], ["O", 0.9751, 0.0607, 0.6112], ["O", 0.2005, 0.0875, 0.8841], ["O", 0.9319, 0.4448, 0.4849], ["Ga", 0.1347, 0.2538, 0.7353], ["O", 0.9782, 0.436, 0.6936], ["Ga", 0.3704, 0.3278, 0.6927], ["O", 0.1484, 0.6512, 0.9907], ["O", 0.3054, 0.9885, 0.9497], ["O", 0.2068, 0.045, 0.6323], ["O", 0.038, 0.1984, 0.5471], ["O", 0.064, 0.5661, 0.9117], ["O", 0.9132, 0.3961, 0.8395], ["O", 0.5541, 0.679, 0.5562], ["O", 0.7696, 0.6664, 0.5087], ["O", 0.7848, 0.6644, 0.596], ["O", 0.2461, 0.3734, 0.7755], ["O", 0.0112, 0.2962, 0.6288], ["Ti", 0.083, 0.41, 0.654], ["O", 0.4161, 0.0219, 0.6048], ["Ti", 0.2649, 0.3674, 0.8318], ["Ga", 0.5638, 0.2016, 0.9203], ["Ti", 0.3955, 0.7339, 0.8992], ["O", 0.6959, 0.1599, 0.894], ["O", 0.9464, 0.8455, 0.5577], ["Ga", 0.604, 0.4479, 0.6594], ["Ga", 0.7042, 0.8652, 0.7591], ["O", 0.2427, 0.2134, 0.5893], ["O", 0.8616, 0.3588, 0.5643], ["Ga", 0.6352, 0.3415, 0.7499], ["O", 0.4507, 0.2925, 0.955], ["Ga", 0.3671, 0.6865, 0.5612], ["O", 0.5956, 0.6223, 0.46], ["Ga", 0.6855, 0.627, 0.7054], ["Ga", 0.8636, 0.7075, 0.5493], ["O", 0.012, 0.5472, 0.6273], ["O", 0.4332, 0.81, 0.7996], ["O", 0.9591, 0.6528, 0.8579], ["Ti", 0.4108, 0.4503, 0.516], ["Ga", 0.3658, 0.475, 0.7637], ["Ga", 0.9792, 0.2618, 0.8385], ["O", 0.0397, 0.3516, 0.7644], ["Ti", 0.1063, 0.622, 0.858], ["O", 0.9935, 0.5846, 0.7799], ["O", 0.1498, 0.7423, 0.8198], ["O", 0.7788, 0.4464, 0.6397], ["O", 0.9927, 0.7781, 0.6357], ["Ga", 0.3495, 0.4924, 0.621], ["O", 0.3365, 0.5934, 0.5178], ["O", 0.5618, 0.4613, 0.5198], ["Ga", 0.1156, 0.6708, 0.6262], ["Ti", 0.3304, 0.0112, 0.8993], ["O", 0.8329, 0.8286, 0.7321], ["Ga", 0.4944, 0.9001, 0.5213], ["O", 0.5394, 0.8117, 0.8849], ["O", 0.2869, 0.8286, 0.6322], ["Ga", 0.7239, 0.9755, 0.4982], ["O", 0.2064, 0.3316, 0.6934], ["Ti", 0.3193, 0.361, 0.9351], ["Ga", 0.0174, 0.7577, 0.7821], ["Ga", 0.5052, 0.1908, 0.8388], ["Ga", 0.1893, 0.6057, 0.9401], ["Ti", 0.1283, 0.5993, 0.5286], ["Ga", 0.234, 0.3493, 0.5632], ["O", 0.3515, 0.2254, 0.8281], ["O", 0.2068, 0.6426, 0.6694], ["O", 0.2481, 0.581, 0.7521], ["O", 0.8173, 0.0449, 0.5349], ["O", 0.6712, 0.8206, 0.8122], ["O", 0.9659, 0.1878, 0.8915], ["O", 0.1946, 0.1336, 0.7618], ["Ga", 0.9378, 0.1102, 0.6656], ["Ti", 0.2916, 0.935, 0.5954], ["Ga", 0.2215, 0.1343, 0.8239], ["O", 0.1936, 0.2859, 0.9339], ["O", 0.9491, 0.7391, 0.9518], ["Ga", 0.8613, 0.5785, 0.6373], ["O", 0.3763, 0.8408, 0.5537], ["O", 0.613, 0.0521, 0.6477], ["O", 0.8864, 0.3115, 0.9757], ["O", 0.9891, 0.6206, 0.5418], ["Ga", 0.4799, 0.8157, 0.7447], ["O", 0.8939, 0.8149, 0.809], ["O", 0.3041, 0.3188, 0.5112], ["O", 0.7676, 0.7032, 0.8866], ["O", 0.5926, 0.2361, 0.7924], ["O", 0.4357, 0.4445, 0.6625], ["O", 0.7631, 0.0181, 0.7742], ["O", 0.4088, 0.4691, 0.817], ["O", 0.649, 0.0868, 0.4663], ["O", 0.5466, 0.8123, 0.6281], ["O", 0.8902, 0.2299, 0.4886], ["O", 0.4057, 0.4318, 0.4583], ["O", 0.9893, 0.1945, 0.7093], ["Ga", 0.8652, 0.4867, 0.7994], ["O", 0.6295, 0.852, 0.4957], ["O", 0.8488, 0.9926, 0.8571], ["O", 0.0794, 0.1247, 0.9721], ["Ga", 0.8563, 0.3255, 0.6183], ["O", 0.798, 0.3708, 0.7611], ["O", 0.6131, 0.6054, 0.6528], ["Ga", 0.4818, 0.4576, 0.8661], ["O", 0.2384, 0.9846, 0.8128], ["O", 0.405, 0.6353, 0.6129], ["O", 0.6267, 0.6823, 0.9633], ["Ga", 0.6292, 0.6921, 0.9091], ["O", 0.3339, 0.8665, 0.8719], ["O", 0.5897, 0.9819, 0.5561], ["O", 0.8327, 0.9007, 0.4627], ["O", 0.153, 0.7644, 0.5058], ["O", 0.5037, 0.5972, 0.8899], ["Ga", 0.1163, 0.1137, 0.59], ["O", 0.0541, 0.7485, 0.725], ["O", 0.0292, 0.9985, 0.4899], ["O", 0.1955, 0.6614, 0.577], ["O", 0.9582, 0.1361, 0.807], ["O", 0.2504, 0.6633, 0.8924], ["Ga", 0.6269, 0.6855, 0.6052], ["O", 0.1585, 0.4949, 0.8314]]}, "definitions": "The barrier for holes is the channel's valence edge less the insulator's, and that for electrons is the insulator's conduction edge less the channel's. By our own rule, the glass's valence edge passes over one filled level for every 20 anions, which in oxides usually puts it 0.2 to 0.7 eV under the highest, and with nitrogen can put it further. Its conduction edge passes over up to as many empty levels that are spread over fewer than ten atoms.", "run_times": ["r²SCAN and HSE06 on the channel's crystal in our DFT code (8 atoms): 279 s on 16 vCPUs (AMD EPYC).", "melt, quench and vibrations of the glass with PET-MAD, 6 runs (114 atoms): 1,312 to 3,942 s each on 4 vCPUs (AMD EPYC, Intel Xeon).", "r²SCAN relaxation of the glass in our DFT code, 6 runs (114 atoms): 257 to 960 s each on 16 vCPUs (AMD EPYC, Intel Xeon).", "levels of the glass in our DFT code, once with HSE06 and twice with dielectric-dependent PBE0, 6 runs (114 atoms): 387 to 901 s each on 16 vCPUs (AMD EPYC, Intel Xeon).", "melt and quench of the insulator on the channel with PET-MAD, 10 runs (259 atoms): 632 to 3,123 s each on 16 vCPUs (AMD EPYC, Intel Xeon).", "r²SCAN relaxation of the stack in our DFT code, 10 runs (259 atoms): 286 to 473 s each on 16 vCPUs (AMD EPYC, Intel Xeon)."]}